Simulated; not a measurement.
{"formula": "Li16Ta2ON8", "space_group": "R-3", "property": "surface energy and band edges", "of": {"face": "(1 0 -1 7)", "termination": "N (out of LiTaN2), with Li at 0.17 Å, half a plane of Li at 0.58 Å, half a plane of Li at 0.79 Å, N at 0.93 Å, LiTaN (out of LiTaN2) at 1.39 Å and 2 Li at 1.63 Å beneath it as cut"}, "method": {"name": "r²SCAN on a slab, with HSE06 for the band edges that are marked so", "program": "dft", "known_error": "In our tests on ten faces, ionisation energies were on average 0.4 eV off in HSE06 and 0.8 in r²SCAN, and up to 1.1 and 1.7 too low (MgO), and seven faces' affinities 0.3 and 0.4 eV off on average, and up to 0.9 and 1.2; the surface energy is untested."}, "notes": ["The band edges are the crystal's own, and leave out the face's states in the gap.", "The cut isn't flat, but goes round some atoms.", "The cut breaks 29.8 Li–N (2.01 to 2.32 Å) bonds per nm², for the two new faces together.", "The slab is bare and stoichiometric. A learned potential (PET-OMat) chose its cut and starting positions, from which r²SCAN relaxed it, with its middle held. A reconstruction may have been missed.", "The values leave out spin–orbit coupling.", "The remaining notes are on the crystal's structure and ground state.", "The gap in r²SCAN is typically 20 to 30% too narrow, by our tests."], "caution": "Some of these results are doubtful; see the notes after them.", "values": {"surface_energy_J_per_m2": 1.18, "ionisation_energy_eV": 4.45, "electron_affinity_eV": 0.5, "ionisation_energy_hse06_eV": 4.88, "electron_affinity_hse06_eV": 0.37, "gap_at_face_eV": 1.35, "filled_surface_states_above_valence_top_eV": 1.0, "empty_surface_states_below_conduction_bottom_eV": 1.59, "tensile_surface_stress_averaged_over_directions_N_per_m": 0.1, "outer_atoms_move_out_from_slab_middle_A": {"N": -0.23}}, "structure": {"cell": {"a": 5.939, "c": 25.298}, "sites": [["Li", "6c", 0, 0, 0.0775], ["Li", "6c", 0, 0, 0.4174], ["Li", "18f", 0.0076, 0.3676, 0.3097], ["Li", "18f", 0.0239, 0.3898, 0.8085], ["Ta", "6c", 0, 0, 0.2494], ["O", "3a", 0, 0, 0], ["N", "6c", 0, 0, 0.3265], ["N", "18f", 0.0011, 0.3119, 0.2246]], "relaxed_in": "r²SCAN", "starting_structure": "a calculated one from the Materials Project", "slab": {"atoms": 162, "thickness_A": 17.7, "surface_cell": {"a": 5.94, "b": 14.97, "gamma": 101.4}}}, "ground_state": {"method": "r²SCAN", "program": "dft", "energy_above_hull_meV_per_atom": 0, "magnetic_order": "none"}, "notes_on_the_results": {"notes": ["Relaxing forms new Li–N bonds of 2.10 Å in place of severed ones.", "It moves Li atoms by up to 2.1 Å, so the values are of a face that has rearranged, and may no longer end as it was cut."]}, "run_times": {"this_property": ["The learned potential PET-OMat, first guess at the structure, which DFT may not use (27 atoms): 7 s on 4 vCPUs (Intel Xeon).", "The learned potential PET-OMat, screening and relaxations of candidate slabs, 4 runs: from 1.8 min (at most 128 atoms, 1 face) to 11 min (at most 200 atoms, 5 faces) on 16 vCPUs (AMD EPYC), summing to 23 min.", "r²SCAN relaxation in a fixed cell, 6 runs (cell with vacuum): from 7 s (54 atoms, 9 k-points, 5 steps) to 59 s (162 atoms, 6 k-points, 5 steps) on 16 vCPUs, summing to 2.8 min.", "r²SCAN single point, 9 runs: from 5 s (54 atoms, 16 k-points, cell with vacuum) to 82 s (162 atoms, 8 k-points, cell with vacuum) on 16 vCPUs, summing to 3.3 min.", "r²SCAN single point, 3 runs: from 14 s (27 atoms, 48 k-points) to 14 s (27 atoms, 56 k-points) on 4 vCPUs (Intel Xeon), summing to 42 s.", "r²SCAN single point with band energies, 3 runs (cell with vacuum): from 33 s (81 atoms, 16 k-points, bands at 14 k-points) to 4.5 min (162 atoms, 8 k-points, bands at 22 k-points) on 16 vCPUs, summing to 5.9 min.", "r²SCAN single point with band energies, 2 runs (27 atoms, bands at 1 k-point): 6 s (25 k-points) and 7 s (32 k-points) on 4 vCPUs (Intel Xeon).", "HSE06 single point with band energies (27 atoms, 25 k-points, bands at 3 k-points): 13 s on 16 vCPUs (AMD EPYC).", "HSE06 single point, 3 runs (cell with vacuum): from 20 s (54 atoms, 9 k-points) to 1.7 min (81 atoms, 6 k-points) on 16 vCPUs, summing to 3.0 min.", "Together these used 10 vCPU-hours.", "These runs were for 3 cuts of its faces together."]}}